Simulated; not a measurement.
{"formula": "CsTlTeSe3", "space_group": "Cmcm", "property": "relaxed structure and formation energy", "method": {"name": "r²SCAN+rVV10", "program": "our DFT code"}, "notes": ["A learned potential took the relaxation's first steps, and DFT finished it. No distortion of lower symmetry was looked for, except any that an order of spins or orbitals brings, so the crystal may be unstable against one.", "The values with spin–orbit coupling rest on a further run, with no atom moved. All the others leave it out. In our tests on six compounds, our DFT code and VASP differed by 0.01 eV per atom on average in the coupling's effect on the formation energy.", "The hull is built from a list of measured and predicted phases of these elements, in the same method. Most of those were relaxed by a learned potential and then loosely by DFT, which in a few left the potential's cell as it was.", "Without spin–orbit coupling, which lowers free atoms of Tl, Pb, Bi and Po, the cohesive energy is too high.", "A label such as Se1 counts that element's sites, in the structure's order.", "The formation energy is relative to bcc Cs, hcp Tl, trigonal Te and trigonal Se.", "Our list of phases has no other structure of this formula, so none was compared.", "Its two gaps alone don't show whether spin–orbit coupling has inverted the bands."], "caution": "Some of these results are doubtful; see the notes after them.", "values": {"formation_energy_eV_per_atom": -0.493, "energy_above_hull_meV_per_atom": 88, "cohesive_energy_eV_per_atom": 2.78, "band_gap_eV": 0.18, "gap_is_direct": false, "least_direct_gap_eV": 0.2, "density_g_per_cm3": 5.14, "volume_Å3_per_atom": 37.8, "magnetic_order": "none", "formation_energy_with_spin_orbit_eV_per_atom": -0.466, "band_gap_with_spin_orbit_eV": 0.1, "least_direct_gap_with_spin_orbit_eV": 0.11, "dimensions_of_bonding": 3, "is_polar": false, "nearest_neighbours_Å": {"Te–Se": 2.5, "Tl–Se": 3.14, "Cs–Se": 3.68}, "neighbours": {"Cs": "9 Se (7 at 3.68 to 3.95 and 2 at 4.45 Å) and 3 Te (1 at 3.76 and 2 at 4.06 Å)", "Tl": "6 Se (2 at 3.14 and 4 at 3.49 Å)", "Te": "4 Se (2 at 2.50 and 2 at 2.80 Å, the nearest two 106° apart) and 3 Cs (1 at 3.76 and 2 at 4.06 Å)", "Se1": "2 Te at 2.80 Å (145° apart), 2 Tl at 3.14 Å and 3 Cs (1 at 3.90 and 2 at 3.95 Å)", "Se2": "1 Te at 2.50 Å, 2 Tl at 3.49 Å and 3 Cs (2 at 3.68 and 1 at 4.45 Å)"}, "lowest_mixture_of_other_formulas": [{"formula": "CsTlSe2", "space_group": "C2/c", "share_of_atoms": 0.4, "formation_energy_eV_per_atom": -0.842, "structure_is_from": "OQMD"}, {"formula": "CsTeSe3", "space_group": "P2_1/c", "share_of_atoms": 0.333, "formation_energy_eV_per_atom": -0.57, "structure_is_from": "the Materials Project"}, {"formula": "Tl2TeSe3", "space_group": "P-1", "share_of_atoms": 0.2, "formation_energy_eV_per_atom": -0.27, "structure_is_by_analogy": true}, {"formula": "Te", "share_of_atoms": 0.067}], "energy_above_that_mixture_meV_per_atom": 88}, "structure": {"cell": {"a": 5.346, "b": 13.63, "c": 12.45}, "sites": [["Cs", "4c", 0, 0.2567, 0.25], ["Tl", "4a", 0, 0, 0], ["Te", "4c", 0, 0.5326, 0.25], ["Se", "4c", 0, 0.9704, 0.25], ["Se", "8f", 0, 0.3575, 0.5896]], "relaxed_in": "r²SCAN+rVV10", "before_relaxation": {"source": "a calculated one from the Alexandria database", "space_group": "Cmcm", "cell": {"a": 5.383, "b": 14.626, "c": 13.021}, "sites": [["Cs", "4c", 0, 0.2446, 0.25], ["Tl", "4a", 0, 0, 0], ["Te", "4c", 0, 0.5243, 0.25], ["Se", "4c", 0, 0.9687, 0.25], ["Se", "8f", 0, 0.3708, 0.5966]]}}, "notes_on_the_results": {"notes": ["With a gap as narrow as this crystal's, r²SCAN+rVV10 can put the wrong valley lowest, as it does in Ge.", "Through its 6 Se, Tl shares edges with 2 Tl and 4 Te, and corners with 2 Tl (Tl–Se–Tl 165°). Through its 4 Se, Te shares edges with 4 Tl, and corners with 2 Te (Te–Se–Te 145°). That count leaves out Cs.", "No moments survive from a start with parallel spins.", "The band gap is indirect, from the zone-boundary point k = (0.5, 0.5, 0) to a point near k = (0.51, 0.03, 0). At their nearest, the two edges' k-points lie 0.22 Å⁻¹ apart. The least direct gap lies at a point near k = (0.51, 0.03, 0). Here k is in the reciprocal axes of the conventional cell.", "In r²SCAN+rVV10, a gap as narrow as this crystal's is often half the real one, or less."], "on_the_method": {"known_error": "On compounds with a large volume per atom in our tests, it missed measured formation enthalpies by 0.06 eV per atom and volumes by 1.7% on average. Its competing phases and elements may have used any of our builds. Put on one zero, their energies agreed within 0.13 meV per atom in nine of ten, but about one magnetic run in fifty ended in another state."}}, "run_times": {"relaxation_and_ground_state": ["The learned potential PET-MAD, first guess at the structure, which DFT may not use (12 atoms): 15 s on 4 vCPUs (Intel Xeon).", "Our DFT code, r²SCAN+rVV10 single point, 4 runs (12 atoms, 24 k-points): from 10 s (light settings) to 36 s (spin-polarised) on 4 vCPUs (Intel Xeon), summing to 74 s.", "Our DFT code, r²SCAN+rVV10 relaxation, 2 runs (12 atoms): 18 s (80 k-points, 5 steps) and 23 s (48 k-points, 8 steps) on 16 vCPUs (Intel Xeon).", "Our DFT code, r²SCAN+rVV10 single point with band energies, 5 runs (12 atoms, 72 k-points): from 6 s (bands at 16 k-points) to 15 s (bands at 73 k-points) on 16 vCPUs (Intel Xeon), summing to 50 s.", "Our DFT code, r²SCAN+rVV10 single point with band energies (12 atoms, 72 k-points, bands at 8 k-points): 19 s on 4 vCPUs (Intel Xeon).", "Our DFT code, r²SCAN+rVV10+SOC single point with band energies, 2 runs (12 atoms, 24 k-points): 21 s (bands at 10 k-points) and 2.0 min (with a search for the band edges over many further k-points) on 16 vCPUs (Intel Xeon).", "Together these used 70 vCPU-minutes."]}}